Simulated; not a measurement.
{"formula": "Sc4CS2", "space_group": "Cmmm", "property": "relaxed structure and formation energy", "method": {"name": "r²SCAN", "program": "dft", "known_error": "On compounds other than oxides and halides in our tests, it missed measured formation enthalpies by 0.06 eV per atom and volumes by 1.6% on average. Its competing phases and elements may have used any of our builds. Put on one zero, their energies agreed within 0.13 meV per atom in nine of ten, but about one magnetic run in fifty ended in another state."}, "notes": ["A learned potential took the relaxation's first steps, and DFT finished it. No distortion of lower symmetry was looked for, except any that an order of spins or orbitals brings, so the crystal may be unstable against one.", "The hull is built from a list of measured and predicted phases of these elements, in the same method. Most of those were relaxed by a learned potential and then loosely by DFT, which in a few left the potential's cell as it was.", "In our tests the cohesive energies of 22 transition metals missed by 0.4 eV per atom on average, and a compound carries its elements' errors in proportion.", "The states at the Fermi level are averaged over about 0.1 eV.", "A label such as Sc1 counts that element's sites, in the structure's order.", "The formation energy is relative to hcp Sc (ferromagnetic in r²SCAN, unlike the real metal; the moments lower that metal by about 40 meV per Sc atom), graphite and orthorhombic S₈.", "Our list of phases has no other structure of this formula, so none was compared."], "structure": {"cell": {"a": 7.232, "b": 10.105, "c": 3.526}, "sites": [["Sc", "4g", 0.2847, 0, 0], ["Sc", "4j", 0, 0.2755, 0.5], ["C", "2c", 0.5, 0, 0.5], ["S", "4e", 0.25, 0.25, 0]], "relaxed_in": "r²SCAN", "before_relaxation": {"source": "a calculated one from the Alexandria database", "space_group": "Cmmm", "cell": {"a": 7.265, "b": 10.125, "c": 3.538}, "sites": [["Sc", "4g", 0.287, 0, 0], ["Sc", "4j", 0, 0.2755, 0.5], ["C", "2c", 0.5, 0, 0.5], ["S", "4e", 0.25, 0.25, 0]]}}, "values": {"formation_energy_eV_per_atom": -1.485, "energy_above_hull_meV_per_atom": 38, "cohesive_energy_eV_per_atom": 5.72, "band_gap_eV": 0.0, "states_at_fermi_level_per_eV_per_atom": 0.45, "unenhanced_sommerfeld_coefficient_mJ_per_K2_per_mol_of_atoms": 1.05, "density_g_per_cm3": 3.3, "volume_Å3_per_atom": 18.41, "magnetic_order": "none", "dimensions_of_bonding": 3, "is_polar": false, "nearest_neighbours_Å": {"Sc–C": 2.27, "Sc–S": 2.54}, "neighbours": {"Sc1": "2 C at 2.35 Å, 2 S at 2.54 Å and 7 Sc (1 at 3.11, 4 at 3.27 and 2 at 3.53 Å)", "Sc2": "1 C at 2.27 Å, 4 S at 2.54 Å and 8 Sc (4 at 3.27, 2 at 3.53 and 2 at 3.65 Å)", "C": "6 Sc (2 at 2.27 and 4 at 2.35 Å)", "S": "6 Sc at 2.54 Å"}, "lowest_mixture_of_other_formulas": [{"formula": "Sc3CS2", "space_group": "C2/m", "share_of_atoms": 0.857, "formation_energy_eV_per_atom": -1.777, "structure_is_by_analogy": true}, {"formula": "Sc", "share_of_atoms": 0.143}], "energy_above_that_mixture_meV_per_atom": 38}, "notes_on_the_results": {"notes": ["Through its 2 C and 2 S, Sc1 shares edges with 5 Sc, and corners with 10 Sc (Sc–C/S–Sc 97 to 180°). Through its 1 C and 4 S, Sc2 shares edges with 8 Sc, and corners with 9 Sc (Sc–S/C–Sc 100 to 180°).", "The relaxed crystal is itself among the listed phases, one from Alexandria.", "No lower state came from starting with parallel spins."]}, "run_times": {"relaxation_and_ground_state": ["The learned potential PET-MAD, first guess at the structure, which DFT may not use (7 atoms): 10 s on 4 vCPUs (AMD EPYC).", "r²SCAN single point, 4 runs (7 atoms): from 5 s (80 k-points, spin-polarised) to 11 s (250 k-points, light settings) on 4 vCPUs, summing to 33 s.", "r²SCAN single point (7 atoms, 250 k-points, spin-polarised, light settings): 3 s on one H100 GPU.", "r²SCAN relaxation (7 atoms, 288 k-points, 6 steps): 4 s on 16 vCPUs (AMD EPYC).", "r²SCAN single point with band energies (7 atoms, 336 k-points, bands at 297 k-points): 25 s on 4 vCPUs (AMD EPYC).", "Together these used 5.6 vCPU-minutes and 3 s of an H100."]}}